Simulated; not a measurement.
{"formula": "Co2Cu", "space_group": "P-3m1", "property": "magnetocrystalline anisotropy and orbital moments", "method": {"name": "r²SCAN with spin–orbit coupling, in the projected form, by second variation, summed by tetrahedra", "program": "dft", "known_error": "On 20 ferromagnetic metals in our tests, given their measured structures and orders, it had the measured easy direction for 16 and the anisotropy constant within a factor of two for 10, but another order can reverse its sign. r²SCAN has no unique form for spins that can tilt. On 60 random magnets with small cells, in the DFT code but with smearing, older PAW data and coarser k-meshes, the spin–orbit part in its multicollinear form, which we trust less, differed from the projected form's by a median of 21%, and had the other sign for 6. In the projected form, second variation came within 10% of self-consistent runs for 56 of the 58 of those that had both."}, "notes": ["The anisotropy field is 2K/M, the magnetic hardness is √(K/μ₀M²), and the bound on the energy product is for a coercivity as large as that field.", "The anisotropy is for 0 K, and includes the dipolar energy. We haven't tested the orbital moments against measurements.", "The remaining notes are on the crystal's structure and ground state.", "r²SCAN puts the magnetic metals Cr, Fe and Co too low in energy beside many of their compounds, so one that has been made can seem unstable, most of all where that element is among its competing phases.", "r²SCAN can give a metal moments that are too large, or that the real one lacks, and can choose the wrong order."], "structure": {"cell": {"a": 2.482, "c": 6.177}, "sites": [["Co", "2d", "1/3", "2/3", 0.3419], ["Cu", "1a", 0, 0, 0]], "relaxed_in": "r²SCAN", "starting_structure": "a calculated one from the Alexandria database"}, "values": {"anisotropy_constant_MJ_per_m3": 0.89, "anisotropy_energy_meV_per_magnetic_atom": 0.091, "easy_axis": "c", "direction_is_clear_of_the_k_point_error": true, "anisotropy_field_T": 1.8, "magnetic_hardness_parameter": 0.83, "bound_on_the_energy_product_kJ_per_m3": 318, "spin_magnetisation_T": 1.26, "orbital_moments_μB": {"spins along c": {"Co": 0.081}, "spins along a": {"Co": 0.08}}}, "ground_state": {"method": "r²SCAN", "program": "dft", "energy_above_hull_meV_per_atom": 90, "magnetic_order": "ferromagnetic"}, "notes_on_the_results": {"notes": ["Spin–orbit coupling is added to the collinear state by second variation. In r²SCAN the spin moments within atomic spheres are Co 1.90 μB.", "The easy axis is c. Spins at right angles to it, along a, cost 0.091 meV per magnetic atom more, so K = 0.89 MJ/m³, to within about 0.03 from the k-points and how they are summed.", "In meV per magnetic atom, the energy along a less that along c is made of +0.120 from spin–orbit coupling in second variation with smearing, +0.002 from removing the smearing and −0.031 from the dipolar fields between the atoms (without a sample's shape). Half the change in each element's spin–orbit energy is Co +0.088, Cu +0.031. That splits what two elements cause together equally between them, and would add up to the first part if second order were exact.", "Orbital moments are means over a site's atoms, projected on orthogonalised (Löwdin) atomic orbitals, in second variation, and positive where parallel to the atom's spin.", "The dipolar part is summed over the spin density of the run without spin–orbit coupling. It leaves out each atom's field on itself, taking an atom to be all the points that lie nearest to it. With touching spheres as the atoms, it would be −0.030 meV per magnetic atom, in place of −0.031.", "In its projected form, r²SCAN sees the spin density only along the direction that is being tested, so a tilt of the spins away from that direction has no exchange field.", "The finest k-mesh has 9,000 points. The directions' energies are summed on it by tetrahedra, which have no smearing but converge more slowly with the k-mesh. The density, the spin and orbital moments and the elements' shares have a Gaussian smearing of 0.1 eV. The PAW data and the cutoff, of 561 eV, are the defaults of the DFT code."]}, "run_times": {"this_property": ["r²SCAN single point (3 atoms, 1,125 k-points, spin-polarised): 7 s on 4 vCPUs (Intel Xeon).", "NumPy and SciPy, dipolar sum over the spin density: 1 s on 4 vCPUs (Intel Xeon).", "r²SCAN single point with force-theorem magnetic anisotropy, continued from the converged state (3 atoms, 1,125 k-points, 9,000-point k-mesh for the non-self-consistent bands, spin-polarised): 47 s on 4 vCPUs (Intel Xeon).", "Together these used 3.7 vCPU-minutes."]}}